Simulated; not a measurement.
{"formula": "La2YIr", "space_group": "Pnma", "property": "Bader charges", "method": {"name": "r²SCAN, with Bader's analysis of the density", "program": "our DFT code", "known_error": "In our tests on over 100 crystals, our DFT code's and VASP's mean charges of an element differed by 0.01 e in the median, and by about 0.3 e at most, in perchlorates, where our DFT code's match a calculation with all the electrons."}, "notes": ["A Bader charge is not an oxidation state: in a salt it's usually smaller, and in an alloy it also counts how the atoms share the space.", "Our own script averages the atoms' charges, and gives any maximum of the density on a bond between two like atoms of a non-metal or metalloid to those atoms.", "Electrons between the atoms, as in an electride, count as an atom's unless the density has a maximum there.", "The values leave out spin–orbit coupling."], "caution": "The crystal's structure or ground state is in some doubt; see the notes after the results.", "values": {"mean_charges_e": {"La": 0.75, "Y": 1.02, "Ir": -2.51}, "mean_basin_volumes_Å3": {"La": 30.3, "Y": 24.8, "Ir": 36.2}}, "structure": {"cell": {"a": 7.351, "b": 10.244, "c": 6.459}, "sites": [["La", "8d", 0.1703, 0.0696, 0.1779], ["Y", "4c", 0.0425, 0.25, 0.6602], ["Ir", "4c", 0.376, 0.25, 0.4432]], "relaxed_in": "r²SCAN", "starting_structure": "a calculated one from the Alexandria database"}, "ground_state": {"method": "r²SCAN", "program": "our DFT code", "energy_above_hull_meV_per_atom": 29, "magnetic_order": "ferromagnetic", "kind_of_order_is_decided_in_this_method": false}, "notes_on_the_results": {"notes": ["The remaining notes are on the crystal's structure and ground state.", "The magnetic order is undecided, since a rougher run with opposed spins, which are slight within the atomic spheres, ended near or below parallel spins and wasn't followed up. DFT often gives a metal weak moments that the real one lacks, so this one's may not be real."]}, "run_times": {"this_property": ["Our DFT code, r²SCAN single point with Bader charges (16 atoms, 200 k-points, spin-polarised): 82 s on 16 vCPUs (AMD EPYC)."]}}